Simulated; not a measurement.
{"formula": "La2Ni3IrGa4", "space_group": "P-4m2", "property": "relaxed structure and formation energy", "method": {"name": "r²SCAN", "program": "dft", "known_error": "On alloys and other crystals with few anions or none in our tests, it missed measured formation enthalpies by 0.05 eV per atom and volumes by 1.5% on average. Its competing phases and elements may have used any of our builds. Put on one zero, their energies agreed within 0.13 meV per atom in nine of ten, but about one magnetic run in fifty ended in another state."}, "notes": ["A learned potential took the relaxation's first steps, and DFT finished it. No distortion of lower symmetry was looked for, except any that an order of spins or orbitals brings, so the crystal may be unstable against one.", "The values with spin–orbit coupling rest on a further run, with no atom moved. All the others leave it out.", "The hull is built from a list of measured and predicted phases of these elements, in the same method. Most of those were relaxed by a learned potential and then loosely by DFT, which in a few left the potential's cell as it was.", "In our tests the cohesive energies of 22 transition metals missed by 0.4 eV per atom on average, and a compound carries its elements' errors in proportion.", "The states at the Fermi level are averaged over about 0.1 eV.", "A label such as Ni1 counts that element's sites, in the structure's order.", "The formation energy is relative to double hcp La, ferromagnetic fcc Ni, fcc Ir and α-Ga.", "Our list of phases has no other structure of this formula, so none was compared."], "structure": {"cell": {"a": 4.198, "c": 10.012}, "sites": [["La", "2g", 0, 0.5, 0.251], ["Ni", "1a", 0, 0, 0], ["Ni", "2g", 0, 0.5, 0.6261], ["Ir", "1b", 0.5, 0.5, 0], ["Ga", "1c", 0.5, 0.5, 0.5], ["Ga", "1d", 0, 0, 0.5], ["Ga", "2g", 0, 0.5, 0.8696]], "relaxed_in": "r²SCAN", "before_relaxation": {"source": "a calculated one from the Alexandria database", "space_group": "P-4m2", "cell": {"a": 4.24, "c": 10.023}, "sites": [["La", "2g", 0, 0.5, 0.2504], ["Ni", "1a", 0, 0, 0], ["Ni", "2g", 0, 0.5, 0.6257], ["Ir", "1b", 0.5, 0.5, 0], ["Ga", "1c", 0.5, 0.5, 0.5], ["Ga", "1d", 0, 0, 0.5], ["Ga", "2g", 0, 0.5, 0.8688]]}}, "values": {"formation_energy_eV_per_atom": -0.633, "energy_above_hull_meV_per_atom": 8, "cohesive_energy_eV_per_atom": 4.66, "band_gap_eV": 0.0, "states_at_fermi_level_per_eV_per_atom": 0.65, "unenhanced_sommerfeld_coefficient_mJ_per_K2_per_mol_of_atoms": 1.53, "density_g_per_cm3": 8.7, "volume_Å3_per_atom": 17.65, "magnetic_order": "none", "formation_energy_with_spin_orbit_eV_per_atom": -0.631, "band_gap_with_spin_orbit_eV": 0.0, "states_at_fermi_level_with_spin_orbit_per_eV_per_atom": 0.66, "dimensions_of_bonding": 3, "is_polar": false, "nearest_neighbours_Å": {"Ni–Ga": 2.44, "Ir–Ga": 2.47, "La–Ga": 3.2}, "neighbours": {"La": "8 Ga (4 at 3.20 and 4 at 3.26 Å), 6 Ni (4 at 3.21 and 2 at 3.27 Å) and 2 Ir at 3.27 Å", "Ni1": "4 Ga at 2.47 Å, 4 Ir at 2.97 Å and 4 La at 3.27 Å [distorted cuboctahedron]", "Ni2": "5 Ga (1 at 2.44 and 4 at 2.45 Å) and 4 La at 3.21 Å", "Ir": "4 Ga at 2.47 Å, 4 Ni at 2.97 Å and 4 La at 3.27 Å [distorted cuboctahedron]", "Ga1 and Ga2": "4 Ni at 2.45 Å, 4 Ga at 2.97 Å and 4 La at 3.26 Å", "Ga3": "3 Ni (1 at 2.44 and 2 at 2.47 Å), 2 Ir at 2.47 Å and 4 La at 3.20 Å"}, "shortest_distances_of_other_pairs_Å": {"Ni–Ni": 3.9}, "lowest_mixture_of_other_formulas": [{"formula": "LaNi2Ga3", "space_group": "Cmcm", "share_of_atoms": 0.471, "formation_energy_eV_per_atom": -0.612, "structure_is_by_analogy": true}, {"formula": "LaNi4Ga", "space_group": "Cmmm", "share_of_atoms": 0.214, "formation_energy_eV_per_atom": -0.408, "structure_is_by_analogy": true}, {"formula": "LaIrGa", "space_group": "Pnma", "share_of_atoms": 0.171, "formation_energy_eV_per_atom": -0.853, "structure_is_by_analogy": true}, {"formula": "La2Ir3Ga5", "space_group": "Ibam", "share_of_atoms": 0.143, "formation_energy_eV_per_atom": -0.831, "structure_is_from": "Alexandria"}], "energy_above_that_mixture_meV_per_atom": 8}, "notes_on_the_results": {"notes": ["The relaxed crystal is itself among the listed phases, one from Alexandria.", "No lower state came from starting with parallel or opposed spins."]}, "run_times": {"relaxation_and_ground_state": ["The learned potential PET-OMat, first guess at the structure, which DFT may not use (10 atoms): 10 s on 4 vCPUs (Intel Xeon).", "r²SCAN single point, 9 runs (10 atoms): from 11 s (196 k-points, light settings) to 32 s (196 k-points, spin-polarised, light settings) on 4 vCPUs (AMD EPYC), summing to 3.1 min.", "r²SCAN single point, 3 runs (20 atoms, spin-polarised, light settings): from 18 s (98 k-points) to 42 s (108 k-points) on 16 vCPUs (AMD EPYC), summing to 85 s.", "r²SCAN relaxation, 2 runs (10 atoms): 11 s (256 k-points, 4 steps) and 19 s (486 k-points, 5 steps) on 16 vCPUs (AMD EPYC).", "r²SCAN single point with band energies (10 atoms, 256 k-points, bands at 126 k-points): 11 s on 16 vCPUs (AMD EPYC).", "r²SCAN single point with density of states (10 atoms, 147 k-points, 1,176-point k-mesh for the density of states): 23 s on 4 vCPUs (AMD EPYC).", "r²SCAN+SOC single point with density of states (10 atoms, 147 k-points, 1,176-point k-mesh for the density of states): 39 s on 16 vCPUs (AMD EPYC).", "Together these used 59 vCPU-minutes."]}}